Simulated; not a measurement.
{"formula": "C7H2Br2FN", "space_group": "P2_1/c", "property": "refractive index and optical absorption", "method": {"name": "r²SCAN+rVV10 by independent particles, moved to HSE06's gap, without excitons, local fields, phonons or spin–orbit coupling", "program": "dft", "known_error": "In our tests on three crystals of molecules or rare-gas atoms the refractive index was 6 to 9% too high, partly because their relaxed cells are denser than the measured ones."}, "notes": ["Local fields, which are strong in a molecule or a molecular ion, would lower the index most along its bonds, and can halve the birefringence.", "The onsets rest on HSE06's gap, which is too narrow in such crystals, and leave out excitons, which lower a real edge and so take back much of that error, or reverse it. In our two tests, that gap lay 0.3 and 0.4 eV above the measured edge of absorption.", "The remaining notes are on the crystal's structure and ground state.", "In a crystal of molecules, the gap in r²SCAN+rVV10 was typically 35 to 45% narrower than by G₀W₀ in our tests."], "values": {"refractive_index_at_long_wavelengths": 1.86, "electronic_permittivity": 3.47, "refractive_index_at_589_nm": 1.92, "refractive_index_at_589_nm_by_polarisation": {"at 32° from a": 1.55, "along b": 2.04, "at 34° from c": 2.13}, "birefringence_at_long_wavelengths": 0.511, "birefringence_at_589_nm": 0.578, "abbe_number": 19, "onset_of_direct_absorption_at_1_per_μm_eV": 4.16, "onset_above_band_gap_eV": 0.01, "onset_of_direct_absorption_at_10_per_μm_eV": 4.36, "direct_absorption_at_589_nm_per_μm": 0, "efficiency_of_an_ideal_solar_cell_0.5_μm_thick_by_direct_absorption_percent": 0.0}, "structure": {"cell": {"a": 3.919, "b": 17.609, "c": 10.813, "beta": 91.57}, "sites": [["C", "4e", 0.0765, 0.1935, 0.215], ["C", "4e", 0.0937, 0.0577, 0.2477], ["C", "4e", 0.0965, 0.5467, 0.3607], ["C", "4e", 0.1116, 0.684, 0.3942], ["C", "4e", 0.1837, 0.1312, 0.2875], ["C", "4e", 0.1925, 0.6103, 0.4285], ["C", "4e", 0.3817, 0.1426, 0.3974], ["H", "4e", 0.1725, 0.0094, 0.8912], ["H", "4e", 0.1964, 0.7321, 0.4496], ["N", "4e", 0.45, 0.6527, 0.0145], ["Br", "4e", 0.1953, 0.2081, 0.7669], ["Br", "4e", 0.2333, 0.5267, 0.8421], ["F", "4e", 0.3768, 0.5993, 0.5336]], "relaxed_in": "r²SCAN+rVV10", "starting_structure": "a measured one from the Crystallography Open Database"}, "ground_state": {"method": "r²SCAN+rVV10", "program": "dft", "energy_above_hull_meV_per_atom": 340, "magnetic_order": "none"}, "notes_on_the_results": {"notes": ["Every transition is moved up by 0.76 eV, which makes the least direct gap 4.16 eV, as in HSE06. That is also its band gap.", "The transition across r²SCAN+rVV10's least direct gap, at Γ, is weak: its Kane energy 2|p|²/m is 0.57 eV, as a mean over polarisations. The first transition at that point whose mean Kane energy is 1 eV or more lies 0.29 eV higher.", "Some polarisation reaches 1 per μm at 4.16 eV, and at 4.66 eV all of them do, a spread of 0.51 eV. The first polarisation lies along b and the last at 23° from a, 90° apart.", "Up to 11 eV, the mean ε₂, smoothed by 0.1 eV, has peaks of 6.0 at 5.0 eV, 2.7 at 8.1 eV and 3.0 at 9.0 eV.", "The remaining notes are on the crystal's structure and ground state.", "Its volume ends 5% smaller than in the measured structure from which it began. The calculation leaves out thermal and zero-point expansion."]}, "run_times": {"this_property": ["HSE06 single point with band energies (52 atoms, 10 k-points, bands at 7 k-points): 49 s on 32 vCPUs (Intel Xeon).", "r²SCAN+rVV10 single point with independent-particle optics (52 atoms, 24 k-points, 12-point k-mesh for the optics, 270 bands, k·p interpolation between the k-points): 71 s on 16 vCPUs (Intel Xeon).", "r²SCAN+rVV10 single point with independent-particle optics (52 atoms, 24 k-points, 1 k-point for the optics, 82 empty bands): 36 s on 16 vCPUs (Intel Xeon).", "Together these used 55 vCPU-minutes."]}}